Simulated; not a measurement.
{"formula": "Sr2V3O9", "space_group": "P2_1/c", "property": "lattice thermal conductivity", "of": {"temperature_K": 300}, "method": {"name": "harmonic phonons by finite displacements in r²SCAN+U", "program": "Our DFT code for the forces and phonopy 4.13 for the interpolation, with our own scripts for the force constants and sums", "known_error": "In our tests of r²SCAN, 11 of 136 crystals with a measured structure had an imaginary mode, and in 7 crystals whose lowest mode was at 20i to 73i cm⁻¹, VASP's lay within 9 cm⁻¹ of it."}, "notes": ["Wavevectors q are in the reciprocal axes of the conventional cell.", "The remaining notes are on the crystal's structure and ground state.", "r²SCAN+U can choose the wrong magnetic order, or give one to a crystal that really has none.", "A U can give moments to a compound with one d electron that really has none, as it does the metal SrVO₃, and VO₂, whose ions really pair."], "caution": "Some of these results are doubtful; see the notes after them.", "values": {"conductivity_W_per_m_K": null}, "structure": {"cell": {"a": 6.96, "b": 16.252, "c": 7.291, "beta": 116.02}, "sites": [["Sr", "4e", 0.2479, 0.1254, 0.5004], ["Sr", "4e", 0.2497, 0.5483, 0.4968], ["V", "4e", 0.2492, 0.579, 0.9988], ["V", "4e", 0.25, 0.7445, 0.717], ["V", "4e", 0.2511, 0.1601, 0.0014], ["O", "4e", 0.0527, 0.2232, 0.8328], ["O", "4e", 0.0537, 0.5192, 0.8362], ["O", "4e", 0.1419, 0.0973, 0.1154], ["O", "4e", 0.1546, 0.6403, 0.1405], ["O", "4e", 0.2427, 0.7126, 0.4993], ["O", "4e", 0.3492, 0.6384, 0.8587], ["O", "4e", 0.3638, 0.0989, 0.8878], ["O", "4e", 0.4399, 0.518, 0.1626], ["O", "4e", 0.444, 0.2257, 0.1688]], "relaxed_in": "r²SCAN+U (U = 1 eV on V)", "starting_structure": "a calculated one from the Alexandria database"}, "ground_state": {"method": "r²SCAN+U", "program": "our DFT code", "energy_above_hull_meV_per_atom": 0, "magnetic_order": "antiferromagnetic"}, "notes_on_the_results": {"notes": ["No conductivity was calculated, since the Boltzmann equation needs every phonon to be real.", "There are imaginary modes at 1 of the 9 wavevectors that were calculated. The lowest calculated mode is 19i cm⁻¹ at q = (1/4, 0, −1/2). It has 48% of its kinetic energy on O and 42% on Sr. O moves furthest. So the crystal would probably distort at 0 K, unless zero-point motion prevents it. Heat can make such a structure stable, which harmonic phonons can't show."]}, "run_times": {"this_property": ["Our DFT code, r²SCAN+U single point, 135 runs (spin-polarised): from 1.9 min to 9.5 min (both of those: 112 atoms, 24 k-points) on 16 vCPUs, summing to 8.6 h.", "Our DFT code, r²SCAN+U single point, 290 runs (224 atoms, 12 k-points, spin-polarised): 3.3 to 21 min each on 32 vCPUs, summing to 28 h.", "Our DFT code, PBEsol+U single point, 3 runs (112 atoms, spin-polarised): from 29 s (8 k-points) to 2.2 min (36 k-points) on 16 vCPUs (AMD EPYC), summing to 3.2 min.", "Our DFT code, PBEsol+U search for the lowest filling of the orbitals (112 atoms, 3 k-points, spin-polarised, light settings): 4.5 min on 16 vCPUs (Intel Xeon).", "Our DFT code, PBEsol+U relaxation (112 atoms, 8 k-points, spin-polarised, 6 steps): 47 s on 16 vCPUs (AMD EPYC).", "Our DFT code, PBEsol+U single point with band energies, 2 runs (112 atoms, 36 k-points, spin-polarised): 2.1 min (bands at 5 k-points) and 3.3 min (bands at 28 k-points) on 16 vCPUs (AMD EPYC).", "Our DFT code, PBEsol+U DFPT permittivity and Born charges with their ground state (112 atoms, 20 k-points, further k-points of its own for the field's response, spin-polarised): 25 min on 16 vCPUs (AMD EPYC).", "phonopy, phonon spectrum and thermal properties from given force constants (56 atoms): 60 s on 4 vCPUs (Intel Xeon).", "phonopy, phonon density of states from given force constants (56 atoms): 5 s on 4 vCPUs (Intel Xeon).", "Together these used 1053 vCPU-hours."]}}